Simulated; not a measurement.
{"formula": "TlMn(SeO4)2", "space_group": "C2/m", "property": "effective masses", "method": {"name": "r²SCAN without spin–orbit coupling or phonons, as the bare bands' conductivity masses, averaged over each edge's carriers at 300 K", "program": "The DFT code and BoltzTraP2 26.3.1", "known_error": "We have no test on magnets or on bands as narrow as its holes', whose masses depend strongly on the functional, and whose real carriers often hop as small polarons."}, "notes": ["A carrier's mass is the harmonic mean over directions.", "The distance to the next band is the least at one k-point, among the states within 0.1 eV of the edge.", "The moments are held in their order, which a real crystal may have lost at 300 K. Another order, even of nearly the same energy, can halve or double a heavy mass.", "Values are capped at 50 mₑ. A heavier mass is only rough, and the interpolation's noise can make it far too light.", "The remaining notes are on the crystal's structure and ground state.", "r²SCAN can choose the wrong magnetic order, or give one to a crystal that really has none."], "caution": "Some of these results are doubtful; see the notes after them.", "structure": {"cell": {"a": 8.752, "b": 5.339, "c": 8.173, "beta": 92.56}, "sites": [["Tl", "2a", 0, 0, 0], ["Mn", "2c", 0, 0, 0.5], ["Se", "4i", 0.3706, 0, 0.6877], ["O", "4i", 0.2408, 0, 0.5396], ["O", "4i", 0.3135, 0, 0.8733], ["O", "8j", 0.0141, 0.2497, 0.3292]], "relaxed_in": "r²SCAN", "starting_structure": "a calculated one from the Alexandria database"}, "values": {"electron_mass_mₑ": 2.6, "electron_masses_by_direction_mₑ": {"along b": 0.89, "at 8° from [10−1]": "over 50", "at 12° from [101]": "over 50"}, "electron_density_of_states_mass_mₑ": 7.6, "effective_density_of_conduction_states_at_300_K_per_cm3": 5.2e+20, "distance_to_the_next_conduction_band_of_its_spin_eV": 1.76, "hole_mass_mₑ": 10, "hole_masses_by_direction_mₑ": {"along b": 3.5, "at 17° from [10−1]": "over 50", "at 13° from [101]": "over 50"}, "hole_density_of_states_mass_mₑ": 13, "effective_density_of_valence_states_at_300_K_per_cm3": 1.1e+21, "distance_to_the_next_valence_band_of_its_spin_eV": 0.98}, "ground_state": {"method": "r²SCAN", "program": "dft", "energy_above_hull_meV_per_atom": 68, "magnetic_order": "antiferromagnetic"}, "notes_on_the_results": {"notes": ["Electrons: 0.89 mₑ along b, 270 at 8° from [10−1] and 850 at 12° from [101], with a harmonic mean of 2.65. Their density-of-states mass, with all bands and valleys, is 7.55 mₑ. At the edge's own wavevector, the next band of its spin lies 1.88 eV higher. Among the states within 0.1 eV of the edge, that vertical distance falls to about 1.76 eV.", "Holes: 3.53 mₑ along b, 110 at 17° from [10−1] and 160 at 13° from [101], with a harmonic mean of 10.1. Their density-of-states mass, with all bands and valleys, is 12.7 mₑ. At the edge's own wavevector, the next band of its spin lies 1.19 eV lower. Among the states within 0.1 eV of the edge, that vertical distance falls to about 0.98 eV.", "HSE06 puts a band edge in another valley, so the masses may differ from these.", "The gap of these bands, 0.82 eV, is well under HSE06's, 2.65, but HSE06 can overstate the gaps of such compounds, so either may be the nearer.", "The magnetic cell is twice as large as the crystal's primitive cell. That folds the bands, so the next band can be the same one, brought from another wavevector.", "The remaining notes are on the crystal's structure and ground state.", "Without a U, the gap in r²SCAN of a compound with moments on an open d shell can be several times too narrow."]}, "run_times": {"this_property": ["r²SCAN single point with band energies, 6 runs (24 atoms, 120 k-points, spin-polarised): from 27 s (bands at 1 k-point) to 2.8 min (bands at 262 k-points) on 16 vCPUs (Intel Xeon), summing to 11 min.", "BoltzTraP2, band interpolation and Boltzmann transport (24 atoms, 4 bands, 490 irreducible k-points): 3 s on 4 vCPUs (AMD EPYC).", "Together these used 2.8 vCPU-hours."]}}